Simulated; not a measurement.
{"formula": "BaSr6Ca6", "space_group": "P6/mmm", "property": "Bader charges", "method": {"name": "r²SCAN, with Bader's analysis of the density", "program": "our DFT code", "known_error": "In our tests on over 100 crystals, our DFT code's and VASP's mean charges of an element differed by 0.01 e in the median, and by about 0.3 e at most, in perchlorates, where our DFT code's match a calculation with all the electrons."}, "notes": ["Sites are numbered by element in the order of the structure's list, and are given only where an element's atoms differ by 0.05 e or more.", "A Bader charge is not an oxidation state: in a salt it's usually smaller, and in an alloy it also counts how the atoms share the space.", "Our own script averages the atoms' charges, and gives any maximum of the density on a bond between two like atoms of a non-metal or metalloid to those atoms."], "caution": "Some of these results are doubtful; see the notes after them.", "structure": {"cell": {"a": 7.66, "c": 13.669}, "sites": [["Ba", "1a", 0, 0, 0], ["Sr", "2c", "1/3", "2/3", 0], ["Sr", "2d", "1/3", "2/3", 0.5], ["Sr", "2e", 0, 0, 0.3503], ["Ca", "6i", 0.5, 0, 0.2413]], "relaxed_in": "r²SCAN", "starting_structure": "a calculated one from the Alexandria database"}, "values": {"mean_charges_e": null}, "ground_state": {"method": "r²SCAN", "program": "our DFT code", "energy_above_hull_meV_per_atom": 67, "magnetic_order": "antiferromagnetic"}, "notes_on_the_results": {"notes": ["A run for this analysis departs from the ground state's: a moment differs by 0.20 μB. So one of the two isn't converged, or they are in different states. For that reason its figures, which follow, don't count as the crystal's values.", "Bader charges, in e, as each element's mean: Ba +1.01 and Sr +0.67.", "The density has maxima away from the nuclei, whose 2.44 electrons per formula unit belong to no atom.", "Some are so faint that a small change of the density could remove them. Ca has −0.43 e with them and about −0.83 without, so its charge is not settled.", "Where an element's atoms differ, their charges by site are: Sr1 +0.43, Sr2 +0.90 and Sr3 +0.67.", "The atoms' regions have mean volumes, in Å³, of: Ba 44.6, Sr 42.3 and Ca 58.0. They leave out 7% of the cell, where the density is under 0.001 electrons per bohr³ or belongs to no atom.", "The remaining notes are on the crystal's structure and ground state.", "DFT often gives a metal weak moments that the real one lacks, so this one's may not be real.", "In its magnetic order, a distortion strains the crystal by up to 0.5% and shifts atoms by up to 0.02 Å, which is averaged out in the structure that is given."]}, "run_times": {"this_property": ["Our DFT code, r²SCAN single point with Bader charges, 2 runs (26 atoms, 96 k-points, spin-polarised): 6.0 to 11 min each on 16 vCPUs (AMD EPYC)."]}}